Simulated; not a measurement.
{"formula": "SrCu9Ga4", "space_group": "I4/mcm", "property": "electric field gradients and quadrupole couplings", "method": {"name": "r²SCAN", "program": "dft", "known_error": "In our tests on 74 crystals, 83 quadrupole couplings of various elements lay typically 10% from the measured ones, and within 25% four times in five, though small ones can be far off."}, "notes": ["The gradients are for atoms at rest. Vzz is the tensor's principal value of largest size. A coupling is the size of eQVzz/h, for the isotope's tabulated quadrupole moment Q (Stone, IAEA, INDC(NDS)-0833, 2021). A site's number counts its element's sites in the structure's order."], "caution": "Some of these results are doubtful; see the notes after them.", "values": {"sites": {"Sr": {"Vzz_1e21_V_per_m2": null}, "Cu1": {"Vzz_1e21_V_per_m2": 2.67, "asymmetry": 0.56, "Vzz_axis": "at right angles to c", "isotope": "63Cu", "quadrupole_coupling_size_MHz": 14.2, "highest_NQR_line_MHz": 7.47}, "Cu2": {"Vzz_1e21_V_per_m2": -1.32, "asymmetry": 0.13, "Vzz_axis": "at right angles to c", "isotope": "63Cu", "quadrupole_coupling_size_MHz": 7.02, "highest_NQR_line_MHz": 3.52}, "Cu3": {"Vzz_1e21_V_per_m2": -2.21, "asymmetry": 0.06, "Vzz_axis": "at 50° to its shortest bond (to Ga)", "isotope": "63Cu", "quadrupole_coupling_size_MHz": 11.8, "highest_NQR_line_MHz": 5.88}, "Ga": {"Vzz_1e21_V_per_m2": -4.31, "asymmetry": 0.11, "isotope": "69Ga", "quadrupole_coupling_size_MHz": 17.8, "highest_NQR_line_MHz": 8.93}}}, "structure": {"cell": {"a": 8.217, "c": 11.922}, "sites": [["Sr", "4a", 0, 0, 0.25], ["Cu", "4d", 0, 0.5, 0], ["Cu", "16k", 0.0637, 0.2048, 0], ["Cu", "16l", 0.1153, 0.6153, 0.3212], ["Ga", "16l", 0.18, 0.68, 0.1211]], "relaxed_in": "r²SCAN", "starting_structure": "a calculated one from the Alexandria database"}, "ground_state": {"method": "r²SCAN", "program": "dft", "energy_above_hull_meV_per_atom": 0, "magnetic_order": "none"}, "notes_on_the_results": {"notes": ["In 10²¹ V/m², Vzz comes out as −0.02 (asymmetry 0.00) at Sr. That isn't given as a value, since it changes much with the k-points.", "At Cu1, a coarser mesh of k-points changes the gradient by 9%.", "At Cu2, a coarser mesh of k-points changes the gradient by 21%.", "At Cu3, a coarser mesh of k-points changes the gradient by 6%.", "By Löwdin's projections, Cu1's d orbitals hold 9.76 electrons, and dxy + dx²−y² − (dxz + dyz)/2 − dz² is +0.03, with z along the axis of Vzz; Cu2's d orbitals hold 9.74 electrons, and dxy + dx²−y² − (dxz + dyz)/2 − dz² is −0.04, with z along the axis of Vzz; Cu3's d orbitals hold 9.73 electrons, and dxy + dx²−y² − (dxz + dyz)/2 − dz² is +0.01, with z along the axis of Vzz. These counts move charge from anions to cations, so they compare only between sites with like neighbours, and to about 0.03 electron. A positive imbalance makes Vzz more positive, but uneven p orbitals, which aren't counted, often outweigh it.", "At Ga, a coarser mesh of k-points may change the gradient by up to a quarter, or by 0.04 × 10²¹ V/m² where it is small."]}, "run_times": {"this_property": ["r²SCAN single point with electric field gradients (28 atoms, 245 k-points): 62 s on 16 vCPUs (Intel Xeon).", "r²SCAN single point with electric field gradients (28 atoms, 5×5×5 k-mesh): 90 s on 4 vCPUs (Intel Xeon).", "r²SCAN single point (28 atoms, 6×6×6 k-mesh): 34 s on 16 vCPUs (AMD EPYC).", "Together these used 32 vCPU-minutes."]}}